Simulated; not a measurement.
{"formula": "Ca3Te2S", "space_group": "P-3m1", "property": "Seebeck coefficient against doping and temperature", "of": {"carriers": "electrons"}, "method": {"name": "Boltzmann equation at a constant relaxation time, on HSE06's bands with spin–orbit coupling, as our own script fitted them to its levels and r²SCAN's", "program": "The DFT code and BoltzTraP2 26.3.1", "known_error": "In our only tests with gaps over 1 eV in r²SCAN, on three oxides and TiCoSb, whose gaps reach 2.2 eV, it fell short of all 14 measured coefficients, typically by a third. Our checks add no k-points between the lines that a note describes, so a value can occasionally be off by several times what they show, above all where many bands cross near an edge, as in a supercell."}, "notes": ["Each mass is that of one parabolic band with as many electrons and the same conductivity or Seebeck coefficient.", "The values without an axis are for grains of all orientations side by side.", "While one sign of carrier conducts, the coefficient depends on how the relaxation time changes with energy, and not on its length. The second set of values has scattering in proportion to the density of states, which in doped crystals missed measurements by more, nearly always falling short, and sometimes had the wrong sign.", "The highest power factor is sought among the dopings of 10¹⁷ to 10²¹ per cm³ that give the coefficient the carriers' own sign, and leave the Fermi level within 0.5 eV of the gap.", "Doping only moves the Fermi level in the static crystal's bands, which is crude at 10²¹ per cm³. Phonon drag and polarons are left out, and whether the crystal can be so doped or so heated isn't calculated.", "The remaining notes are on the crystal's structure and ground state.", "The gap in r²SCAN+rVV10 is typically 20 to 30% too narrow, by our tests.", "With spin–orbit coupling a gap in r²SCAN+rVV10 is usually too narrow, so it needn't be nearer the real one than the gap without."], "structure": {"cell": {"a": 4.319, "c": 10.655}, "sites": [["Ca", "1a", 0, 0, 0], ["Ca", "2d", "1/3", "2/3", 0.3549], ["Te", "2d", "1/3", "2/3", 0.8229], ["S", "1b", 0, 0, 0.5]], "relaxed_in": "r²SCAN+rVV10", "starting_structure": "a calculated one from the Open Quantum Materials Database"}, "values": {"net_doping_per_cm3": [1e+18, 1e+19, 1e+20, 1e+21], "seebeck_coefficient_microvolt_per_K": {"300 K": [-485, -290, -118, -30], "600 K": [-576, -379, -191, -58], "900 K": [-629, -432, -239, -83]}, "seebeck_coefficient_with_scattering_by_density_of_states_microvolt_per_K": {"300 K": [-440, -246, -85, -16], "600 K": [-528, -332, -148, -32], "900 K": [-580, -382, -192, -50]}, "seebeck_coefficient_by_axis_microvolt_per_K": {"a": {"300 K": [-485, -290, -118, -30], "600 K": [-576, -378, -190, -59], "900 K": [-630, -432, -239, -85]}, "c": {"300 K": [-486, -290, -118, -29], "600 K": [-576, -379, -191, -56], "900 K": [-629, -431, -238, -79]}}, "conductivity_over_relaxation_time_1e18_per_ohm_m_s": {"300 K": [0.076, 0.76, 7.4, 65], "600 K": [0.074, 0.73, 7.2, 64], "900 K": [0.071, 0.71, 7.0, 63]}, "conductivity_over_relaxation_time_by_axis_1e18_per_ohm_m_s": {"a": {"300 K": [0.078, 0.77, 7.6, 66], "600 K": [0.075, 0.75, 7.3, 65], "900 K": [0.072, 0.72, 7.1, 64]}, "c": {"300 K": [0.074, 0.74, 7.2, 63], "600 K": [0.071, 0.71, 7.0, 62], "900 K": [0.069, 0.69, 6.8, 61]}}, "undoped_seebeck_coefficient_microvolt_per_K": {"900 K": -293}, "undoped_seebeck_coefficient_with_scattering_by_density_of_states_microvolt_per_K": {"900 K": 246}, "undoped_seebeck_coefficient_by_axis_microvolt_per_K": {"a": {"900 K": -110}, "c": {"900 K": -905}}, "undoped_conductivity_over_relaxation_time_1e18_per_ohm_m_s": {"900 K": 5.5e-05}, "undoped_conductivity_over_relaxation_time_by_axis_1e18_per_ohm_m_s": {"a": {"900 K": 6.4e-05}, "c": {"900 K": 3.8e-05}}, "undoped_carriers_of_each_sign_per_cm3": {"900 K": 460000000000000.0}, "fermi_level_above_the_conduction_band_bottom_eV": {"300 K": [-0.08, -0.02, 0.07, 0.36], "600 K": [-0.22, -0.1, 0.05, 0.35], "900 K": [-0.38, -0.19, 0.0, 0.34]}, "conductivity_mass_in_electron_masses": {"300 K": [0.37, 0.37, 0.38, 0.43], "600 K": [0.38, 0.38, 0.39, 0.44], "900 K": [0.4, 0.4, 0.4, 0.45]}, "seebeck_mass_in_electron_masses": {"300 K": [0.94, 0.94, 0.95, 0.98], "600 K": [0.95, 0.95, 0.95, 0.98], "900 K": [0.96, 0.96, 0.96, 0.97]}, "highest_power_factor_over_relaxation_time_1e10_W_per_m_K2_s": {"300 K": 10, "600 K": 28, "900 K": 50}, "doping_at_that_power_factor_per_cm3": {"300 K": 8e+19, "600 K": 2e+20, "900 K": 4e+20}, "seebeck_coefficient_at_that_power_factor_microvolt_per_K": {"300 K": -130, "600 K": -136, "900 K": -139}, "gap_of_these_bands_eV": 1.87}, "ground_state": {"method": "r²SCAN+rVV10", "program": "dft", "energy_above_hull_meV_per_atom": 46, "magnetic_order": "none"}, "notes_on_the_results": {"notes": ["The bands are r²SCAN's, corrected by a fit to HSE06's own levels at 48 k-points. Near the edges the fit misses a point that is left out of it by about 1 meV, on average.", "The bands have a gap of 1.87 eV, against a gap of 1.50 eV in r²SCAN with spin–orbit coupling.", "Within 0.3 eV of their bottom, the conduction bands have minima at M (3 valleys). Valleys with a barrier of under 15 meV between them count as one. Where two bands cross, the interpolation can make the crossing look like a valley.", "The sums count the calculated bands' states within 1.2 eV of the band edges, with BoltzTraP2's limit on the Fermi function's argument (fd._FD_XMAX) set to 60. For the second set, our script finds the mean squared velocity at each energy in bins of 0.005 meV, on up to eight randomly shifted k-meshes.", "BoltzTraP2 interpolated the bands from 481 k-points that symmetry leaves distinct, and misses further points near the edges by about 1 meV. The crystal's lattice planes lie up to 10.7 Å apart, so each k-point near a band edge was put on a line of 12 across the zone, at right angles to those planes. As a check, the sums were repeated with lines of half as many, and with a Fourier series that is smoother from one line to the next, each time with other random shifts. That changes the given tables of Seebeck coefficients and conductivities by 1% or less, with a coefficient's size taken as at least 86 μV/K and at most 500.", "The undoped values hang on the gap, and the coefficient above all on the assumption that electrons and holes have the same relaxation time. At 900 K the two sets disagree even in its sign, so the bands alone don't settle it. At 900 K they hold only for a perfect crystal, since a real one's defects can outnumber so few carriers. At 300 and 600 K so few carriers cross the gap that they aren't given."]}, "run_times": {"this_property": ["r²SCAN single point, 2 runs (6 atoms): 5 s (81 k-points) and 7 s (243 k-points) on 4 vCPUs (AMD EPYC).", "r²SCAN single point with band energies, 2 runs (6 atoms, 81 k-points): 5 s (bands at 11 k-points) and 9 s (bands at 58 k-points) on 4 vCPUs (AMD EPYC).", "r²SCAN+SOC single point with band energies, 3 runs (6 atoms, 81 k-points): from 9 s (bands at 31 k-points) to 18 s (bands at 96 k-points) on 16 vCPUs, summing to 37 s.", "r²SCAN+SOC single point with band energies, 2 runs (6 atoms, 81 k-points): 13 s (bands at 7 k-points) and 19 s (bands at 5 k-points) on 4 vCPUs (Intel Xeon).", "Gaussian-process model of a hybrid's correction to the bands, 3 runs: 1 s each on 4 vCPUs (AMD EPYC), summing to 3 s.", "HSE06+SOC single point with band energies, 2 runs (6 atoms, 36 k-points, light settings): 43 s (bands at 23 k-points) and 1.8 min (bands at 18 k-points) on 16 vCPUs.", "r²SCAN+SOC single point with band energies, 2 runs (6 atoms, 81 k-points): 57 s (bands at 142 k-points) and 76 s (bands at 143 k-points) on 16 vCPUs (Intel Xeon).", "BoltzTraP2, band interpolation and Boltzmann transport, 3 runs (6 atoms, 6 bands): from 9 s (481 irreducible k-points) to 24 s (394 irreducible k-points) on 4 vCPUs (AMD EPYC), summing to 57 s.", "BoltzTraP2, band interpolation and search for valleys (6 atoms, 6 bands, 202 irreducible k-points): 4 s on 4 vCPUs (AMD EPYC).", "Together these used 94 vCPU-minutes."]}}